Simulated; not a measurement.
{"formula": "Nd2Tc2O7", "space_group": "Fd-3m", "property": "effective masses", "method": {"name": "r²SCAN without spin–orbit coupling or phonons, as the bare bands' conductivity masses, averaged over each edge's carriers at 300 K", "program": "Our DFT code and BoltzTraP2 26.3.1", "known_error": "We have no test on magnets or on bands as narrow as its holes', whose masses depend strongly on the functional, and whose real carriers often hop as small polarons."}, "notes": ["The distance to the next band is the least at one k-point, among the states within 0.1 eV of the edge.", "The masses are averaged over magnetic domains.", "Real 4f levels, which are left out, can lie within the gap, and then take the place of a band edge.", "The moments are held in their order, which a real crystal may have lost at 300 K. Another order, even of nearly the same energy, can halve or double a heavy mass.", "The remaining notes are on the crystal's structure and ground state.", "Nd is calculated as trivalent, with its 4f electrons held in the core, so their moment and levels are left out. Its PAW file is pslibrary's, regenerated with an added f projector that was set by agreement with VASP.", "r²SCAN can choose the wrong magnetic order, or give one to a crystal that really has none."], "caution": "Some of these results are doubtful; see the notes after them.", "values": {"electron_mass_mₑ": 2.5, "electron_density_of_states_mass_mₑ": 3.5, "effective_density_of_conduction_states_at_300_K_per_cm3": 1.6e+20, "distance_to_the_next_conduction_band_of_its_spin_eV": 0.0, "hole_mass_mₑ": 3.9, "hole_density_of_states_mass_mₑ": 3.5, "effective_density_of_valence_states_at_300_K_per_cm3": 1.6e+20, "distance_to_the_next_valence_band_of_its_spin_eV": 0.0}, "structure": {"origin_choice": 2, "cell": {"a": 10.449}, "sites": [["Nd", "16c", 0, 0, 0], ["Tc", "16d", 0.5, 0.5, 0.5], ["O", "8a", 0.125, 0.125, 0.125], ["O", "48f", 0.42, 0.125, 0.125]], "relaxed_in": "r²SCAN", "starting_structure": "a calculated one from the Materials Project"}, "ground_state": {"method": "r²SCAN", "program": "our DFT code", "energy_above_hull_meV_per_atom": 0, "magnetic_order_without_4f_moments": "antiferromagnetic"}, "notes_on_the_results": {"notes": ["The gap of these bands, 1.48 eV, is well under HSE06's, 2.83, so their edges may be other states than the real ones, or have other shapes.", "The magnetic cell is twice as large as the crystal's primitive cell. That folds the bands, so the next band can be the same one, brought from another wavevector.", "The remaining notes are on the crystal's structure and ground state.", "In its magnetic order, a distortion shifts atoms by up to 0.03 Å, which is averaged out in the structure that is given.", "Without a U, the gap in r²SCAN of a compound with moments on an open d shell can be several times too narrow."]}, "run_times": {"this_property": ["Our DFT code, r²SCAN single point with band energies, 8 runs (44 atoms, 64 k-points, spin-polarised): from 30 s (bands at 3 k-points) to 3.0 min (bands at 195 k-points) on 16 vCPUs (AMD EPYC), summing to 17 min.", "BoltzTraP2, band interpolation and Boltzmann transport (44 atoms, 26 bands, 288 irreducible k-points): 12 s on 4 vCPUs (AMD EPYC).", "Together these used 4.6 vCPU-hours."]}}